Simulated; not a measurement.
{"formula": "HfSnSi2O7", "space_group": "C2", "property": "spin–orbit splittings at the band edges", "method": {"name": "r²SCAN with spin–orbit coupling", "program": "dft", "known_error": "In our tests on 11 semiconductors with no atom heavier than tellurium, r²SCAN's split-off energies were typically 5% under the measured ones (in Carrier and Wei, arXiv:cond-mat/0403409), while its gaps are usually too narrow, and its spin splittings have had only one test against measurement (Sakano et al., arXiv:1205.3005)."}, "notes": ["The bands, and so the gap, were made self-consistent with spin–orbit coupling, with no atom moved.", "Coordinates of k are in the reciprocal axes of the conventional cell.", "The remaining notes are on the crystal's structure and ground state.", "The gap in r²SCAN is typically 20 to 30% too narrow, by our tests."], "values": {"r²SCAN_gap_without_the_coupling_eV": 3.43, "r²SCAN_gap_with_the_coupling_eV": 3.39, "valence_top_at": "zone-boundary point k = (0, 0, 0.5)", "conduction_bottom_at": "zone-boundary point k = (0, 0, 0.5)", "valence_spin_splitting_meV": 0, "valence_spin_splitting_coefficient_α_eV_Å": "under 0.05", "conduction_spin_splitting_meV": 2, "conduction_spin_splitting_coefficient_α_eV_Å": 0.08}, "structure": {"cell": {"a": 7.013, "b": 8.667, "c": 4.661, "beta": 100.49}, "sites": [["Hf", "2a", 0, 0, 0], ["Sn", "2a", 0, 0.3931, 0], ["Si", "4c", 0.2111, 0.6812, 0.428], ["O", "2b", 0, 0.6268, 0.5], ["O", "4c", 0.1373, 0.1926, 0.2632], ["O", "4c", 0.1808, 0.8404, 0.2381], ["O", "4c", 0.2081, 0.0447, 0.7575]], "relaxed_in": "r²SCAN", "starting_structure": "a calculated one from the Open Quantum Materials Database"}, "ground_state": {"method": "r²SCAN", "program": "dft", "energy_above_hull_meV_per_atom": 97, "magnetic_order": "none"}, "notes_on_the_results": {"notes": ["Without the coupling, neither edge is a threefold level that lies clear of the other bands, so no split-off energy is given.", "Spins at the valence edge: the band's two branches lie within 1 meV of each other. Near the zone-boundary point k = (0, 0, 0.5) they have no splitting that is linear in k, or one with a coefficient under 0.05 eV Å. The fit gives about 0.016, which is too small to be resolved here.", "Spins at the conduction edge: the band's two branches lie 2.4 meV apart. The edge lies 0.025 Å⁻¹ from the zone-boundary point k = (0, 0, 0.5), where time reversal makes them meet, and under 1 meV lower than the band there. Near that point they part by 2αk, with a linear coefficient α of 0.08 eV Å along [0 1 0], 0.07 roughly along [1 0 −1], and next to nothing at right angles to both. The spins point towards the point or away from it, in a radial pattern, one way where k lies roughly along [1 0 3] and the other way where it lies across that. Their component along any one axis makes up at most 61% of their squared length, with each direction of k weighted by its splitting squared. Rashba's pattern makes up 7% of the spins' squared length, with the same weights."]}, "run_times": {"this_property": ["r²SCAN+SOC single point with band energies (11 atoms, 75 k-points, with a search for the band edges over many further k-points): 28 s on 16 vCPUs (AMD EPYC)."]}}